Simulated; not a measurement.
{"fragment": "Si", "formula": "Si", "covered_by": "Cl*, 6 in the cell, or 4.8 a nm²", "face": "tetragonal WSi₂(112)", "about": "Part of a network of reactions for the thermal atomic layer deposition of WSi2 on itself. The slab was cut from the crystal at rev-vdW-DF2's lattice (a = 3.226, c = 7.858 Å), and is 8.4 Å thick, with its lowest 57% of atoms held and Si outermost. In rev-vdW-DF2 it had the lowest surface energy of 19 endings of 9 low-index faces that aren't polar, each in its smallest cell, at chemical potentials midway between those of the film's equilibria with its two neighbouring solids. In rev-vdW-DF2's tests of this slab with Cl, CO and an adatom, a finer k-mesh than the energies' moved an energy of adsorption by up to 0.005 eV (0.3%), a wider cell (where the site was the same) by 0.04 eV (2.4%), and more held layers by 0.09 eV (5.5%), where the percentages are of those energies' mean size. Its outer atoms shift off their symmetric places, in patterns that lie within 0.02 eV a cell of one another. The film is taken to be this form of the crystal, though it may grow in another, or be amorphous.", "method": "Plane-wave PAW DFT in our DFT code. rev-vdW-DF2 made the structures and vibrations, from starts that learned potentials proposed, and r²SCAN+rVV10, optB88-vdW and RPBE are single points on those structures. optB88-vdW is close kin to rev-vdW-DF2, so their agreement shows little. RPBE has no dispersion, so it binds large fragments too weakly, to the slab and to each other. A star marks what is adsorbed. Energies are electronic, with no zero-point energy unless they say so. PET-MAD ran with D3 dispersion. The slab is W24Si60, with its lowest 48 atoms held, in a cell of 1.24 nm² by 25 Å, with a dipole correction. Its k-mesh is 2×2 shifted for structures and 3×3 for energies, which are extrapolated from a Gaussian smearing of 0.2 eV. Each energy had a search for lower electronic states. rev-vdW-DF2's also tested for a magnet, and the other methods have spin only where it found one. In a bond or a structure the slab's atoms are marked (s) and the layer's (l), and z is from the slab's highest atom under the layer alone. Atoms count as bonded within 1.22 times the sum of their covalent radii plus 0.1 Å, and hollows of different stacking aren't told apart. Wavenumbers are with the slab held still, so by the reduced mass the stretch of a bond to one of its atoms is too low, by up to about half where that atom is much the lighter. The layer is held still too, so the stretch of a heavy atom's bond to one of its light atoms can be several times too low. The layer's copies are spectators, and whatever the equation names is added to them. Every structure has that same count, which stay whole on the slab but are arranged anew, and its energy is taken against the layer alone, as its own search arranged it, which needn't be the lowest way. What is added can squeeze the spectators into the rest of a small cell, which can cost more than on a wide face at this coverage. Only a metal atom that is added, bare or in a complex, may bond to spectators, and not if one of its ligands is their like. Any other bond to one counts as another species, and so as another step. Whether such a layer would form, or last at a process's temperature, isn't tested here.", "the_layer_alone_in_rev-vdW-DF2": {"copies_by_their_bonds": {"Cl to 1 Si": 6}}, "known_errors": ["Against 9 binding energies of H, O and small molecules on Ru, Rh and Ir, derived from measurements, the mean absolute error was 0.33 eV (29% of the mean size) in rev-vdW-DF2, 0.49 (43%) in r²SCAN+rVV10, 0.33 (29%) in optB88-vdW and 0.29 (25%) in RPBE. In rev-vdW-DF2, all of them were too strong. RPBE's error is mostly that of NH₃ and two alkanes, which it binds too weakly or not at all. In rev-vdW-DF2, 7 differences between them of over 0.2 eV (0.61 on average) were 25% off, and 100% had the right sign. So rev-vdW-DF2 missed our pass mark (0.2 eV and 25%, with differences under 50% off and 85% right in sign). Trends between faces are barely tested. No measured case had a halogen, a precursor or a large ligand, or was on Mo or a compound.", "No measured case had B, Si, P, a bare cluster or a C–C scission, and the error in an energy of formation grows with each atom.", "That check is of clean faces. Among spectators only two values were checked, water's binding among O on Ru and CO's barrier to burning among O on Rh (with 0.44 of a layer, against the measured 0.5), and the mean absolute error was 0.18 eV (20% of the mean size) in rev-vdW-DF2, 0.33 (37%) in r²SCAN+rVV10, 0.18 (21%) in optB88-vdW and 0.27 (30%) in RPBE. These are too few for a pass.", "A lower arrangement may exist. A fragment that is no step's reactant has seldom had such a start.", "Of 161 random states and tops on covered faces, a search twice as long from another seed found one lower by over 0.1 eV for 29 (18%), by 1.12 eV at most, and only a higher one for 25. It found one for 1 of the 2 that had none.", "In 14 random cases with no spin in the narrower cells, VASP's r²SCAN+rVV10 gave the saddles' heights over their two ends within 0.008 eV of this program's on average (1.0% of their mean size), and 0.04 eV at worst."], "search": "The learned potential PET-MAD relaxed 68 starts, and then 32 changes to the lowest. Some were set aside, as it bonded to a spectator (13 starts). Another learned potential relaxed the lowest again. DFT relaxed 2 of the proposed structures.", "reaction": "SiH4(g) → Si* + 2 H2(g)", "its_energy_eV": {"covered": {"rev-vdW-DF2": -0.27, "r²SCAN+rVV10": -0.23, "optB88-vdW": -0.08, "RPBE": 0.09, "range": "0.36 eV, 215% of their mean size (0.19 eV without RPBE)", "signs": "differ, but only by RPBE's"}, "clean": {"rev-vdW-DF2": -0.16, "r²SCAN+rVV10": -0.06, "optB88-vdW": 0.01, "RPBE": 0.05}}, "rise_from_the_clean_face_eV": {"rev-vdW-DF2": -0.11, "r²SCAN+rVV10": -0.17, "optB88-vdW": -0.09, "RPBE": 0.04, "range": "0.21 eV, 205% of their mean size (0.08 eV without RPBE)", "signs": "differ, but only by RPBE's"}, "in_rev-vdW-DF2": {"bonded": "Si to 5 Si and 2 W", "bonded_on_the_clean_face": "Si to 4 Si and 1 W", "bonds_to_the_slab_Å": {"Si1–Si(s)": [2.41, 2.5, 2.59, 2.89, 2.91], "Si1–W(s)": [3.01, 3.03]}, "bader_charge_e": 0.04, "work_function_eV": {"the_layer_alone": 5.74, "with_it": 5.69}, "wavenumbers_cm-1": "126 234 262", "to_the_nearest_spectators_Å": ["Si1–Cl(l) 3.50", "Si1–Cl(l) 3.51", "Si1–Cl(l) 4.34"], "structure_Å": "Si1 0.00 0.00 0.42; Si(s) -0.06 -0.08 -1.98; W(s) -0.83 2.33 -1.30; W(s) 2.35 -0.83 -1.30; Si(s) 1.61 1.59 -0.64; Si(s) -1.68 -1.70 -0.59; Si(s) -2.68 1.03 0.03; Si(s) 1.05 -2.68 0.03; Cl(l) -2.84 1.14 2.11; Cl(l) 1.17 -2.84 2.11; Cl(l) 0.84 3.91 2.11"}, "run_times": ["a search for a fragment's layers with the learned potential PET-MAD (102 atoms): 2,910 s on 16 vCPUs (AMD EPYC).", "anneals by molecular dynamics, and relaxations with a learned potential, and not DFT (90 atoms): 103 s on one shared H100.", "relaxations with a learned potential, and not DFT, 2 runs (90 to 91 atoms): 1 s each on one shared H100.", "rev-vdW-DF2 relaxation of a slab in our DFT code, 5 runs (90 to 91 atoms): 53 to 99 s each on 16 vCPUs (AMD EPYC).", "rev-vdW-DF2 single point on a slab in our DFT code, with a search for lower electronic states, 3 runs (90 to 91 atoms): 26 to 302 s each on 16 vCPUs (AMD EPYC, Intel Xeon).", "a search for a fragment's poses with the learned potential PET-MAD (85 atoms): 89 s on 16 vCPUs (AMD EPYC).", "a search for a fragment's poses among spectators with the learned potential PET-MAD (91 atoms): 182 s on 16 vCPUs (Intel Xeon).", "r²SCAN+rVV10 single point on a slab in our DFT code, with a search for lower electronic states, 2 runs (90 to 91 atoms): 116 to 129 s each on 16 vCPUs (AMD EPYC).", "optB88-vdW single point on a slab in our DFT code, with a search for lower electronic states, 2 runs (90 to 91 atoms): 45 to 46 s each on 16 vCPUs (AMD EPYC).", "RPBE single point on a slab in our DFT code, with a search for lower electronic states, 2 runs (90 to 91 atoms): 29 to 36 s each on 16 vCPUs (AMD EPYC).", "rev-vdW-DF2 force constants of an adsorbate by finite differences in our DFT code (91 atoms): 81 s on 16 vCPUs (Intel Xeon)."]}